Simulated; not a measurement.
{"formula": "Sr2Cu3Sn5", "space_group": "Ibam", "property": "orbital make-up of the electronic states", "method": {"name": "r²SCAN, with Löwdin's projections of the states", "program": "our DFT code", "known_error": "In our tests on 61 crystals, our DFT code and VASP agreed within 0.05 eV on a centre and 1 point on a share nine times in ten, but another choice of orbitals often changes a share by 10 to 60% of itself, and typically moves a centre by 0.1 eV, or by 0.3 for an early metal's d and 0.7 for a metal's p."}, "notes": ["Our DFT code projects the states on free atoms' orbitals, made orthogonal by Löwdin's method, and our own script averages over energy, so counts and shares are approximate.", "A shell's centre is the mean energy of the middle 80% of its filled states, over all its element's atoms, and its marks are the means around their 10% and 90% points. Its count includes its share of the bonds, so a formally empty shell has one too.", "Energies are from the Fermi level, and states are counted down to −12 eV, or −17 for Sn 5s and Sn 5p. A shell may have gaps between its marks, so its centre is a mean and needn't be a level. Weight in a distant band can pull a mark far out, and the centre too.", "Densities of states are of both spins, and are converged to about 5%, except beside narrow peaks and in dips. Those at the Fermi level are averaged over about 0.1 eV, so beside a steep edge they take in its tail.", "The rest of the states lies in shells that aren't named, such as most elements' outer s, or in no orbital, as between the atoms. Most metals' empty p shells aren't projected on, so their neighbours' counts and shares take in part of that weight.", "The empty d shell of Sr is projected on for the shares, and not for the counts.", "The d shell of Sr is wide enough to take in part of the neighbours' states, so its weight at the Fermi level can be too high.", "These states are calculated without spin–orbit coupling, which would split Sn 5p.", "The remaining notes are on the crystal's structure and ground state.", "r²SCAN puts grey tin, the reference for Sn, about 0.1 eV per atom too far below white tin, the metal (against the real difference in Mehl et al., arXiv:2010.07168). So a metal's formation energy can be about 0.1 eV too high for each Sn atom, as our fit to measured intermetallics also finds, with a wide scatter. That changes its energy above the hull only where elemental Sn is a competing phase."], "structure": {"cell": {"a": 11.2, "b": 12.987, "c": 6.521}, "sites": [["Sr", "8j", 0.2477, 0.3686, 0], ["Cu", "4a", 0, 0, 0.25], ["Cu", "8j", 0.1267, 0.6272, 0], ["Sn", "4b", 0.5, 0, 0.25], ["Sn", "8g", 0, 0.2505, 0.25], ["Sn", "8j", 0.1449, 0.1058, 0]], "relaxed_in": "r²SCAN", "starting_structure": "a calculated one from the Alexandria database"}, "values": {"filled_shells": {"Cu 3d": {"electrons_per_atom": 9.8, "centre_eV": -3.26, "lower_mark_eV": -3.9, "upper_mark_eV": -2.4}, "Sn 5s": {"electrons_per_atom": 1.6, "centre_eV": -7.42, "lower_mark_eV": -10.1, "upper_mark_eV": -2.3}, "Sn 5p": {"electrons_per_atom": 3.1, "centre_eV": -2.94, "lower_mark_eV": -6.8, "upper_mark_eV": -0.7}}, "states_at_the_fermi_level_per_eV_per_atom": 0.36, "mean_states_per_eV_per_atom_in_ranges_from_the_fermi_level": {"−1.5 to 0 eV": 0.4, "−0.3 to 0 eV": 0.35, "0 to 0.3 eV": 0.28, "0 to 1.5 eV": 0.3}, "shares_at_the_fermi_level_percent": {"Sn 5p": 57, "Sr 4d": 15, "Cu 3d": 9, "Sn 5s": 9, "the rest": 10}, "states_at_the_fermi_level_per_eV_per_atom_of_its_element": {"Sr 4d": 0.27, "Cu 3d": 0.11, "Sn 5s": 0.062, "Sn 5p": 0.41}}, "ground_state": {"method": "r²SCAN", "program": "our DFT code", "energy_above_hull_meV_per_atom": 29, "magnetic_order": "none"}, "notes_on_the_results": {"notes": ["Within 1.5 eV of the Fermi level the density of states, per eV and atom and averaged over about 0.1 eV, is highest (0.50) at the lower end of that range. Within 1.5 eV of the Fermi level it is lowest (0.22) at +0.60 eV."]}, "run_times": {"this_property": ["Our DFT code, r²SCAN single point with density of states, 2 runs (20 atoms, 7×7×7 k-mesh, 12×12×12 k-mesh for the density of states): 4.1 to 5.8 min each on 16 vCPUs (Intel Xeon).", "Of these, the runs added for the analysis of the shells (methods run: r²SCAN) used 65 vCPU-minutes.", "Of these, the runs added for the analysis of the Fermi level (methods run: r²SCAN) used 93 vCPU-minutes.", "A calculation may also rest on runs that weren't added for it."]}}